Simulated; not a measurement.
{"formula": "BaNiN", "space_group": "Pnma", "property": "orbital make-up of the electronic states", "method": {"name": "r²SCAN, with Löwdin's projections of the states", "program": "our DFT code", "known_error": "In our tests on 61 crystals, our DFT code and VASP agreed within 0.05 eV on a centre and 1 point on a share nine times in ten, but another choice of orbitals often changes a share by 10 to 60% of itself, and typically moves a centre by 0.1 eV, or by 0.3 for an early metal's d and 0.7 for a metal's p."}, "notes": ["Our DFT code projects the states on free atoms' orbitals, made orthogonal by Löwdin's method, and our own script averages over energy, so counts and shares are approximate.", "A shell's centre is the mean energy of the middle 80% of its filled states, over all its element's atoms, and its marks are the means around their 10% and 90% points. Its count includes its share of the bonds, so a formally empty shell has one too.", "What a shell has below the lowest energy that is counted, as in the 2s bands of N, O and F, is left out, so its count can be short.", "Energies are from the Fermi level, and states are counted down to −12 eV, or −17 for Ba 5p. A shell may have gaps between its marks, so its centre is a mean and needn't be a level. Weight in a distant band can pull a mark far out, and the centre too.", "Densities of states are of both spins, and are converged to about 5%, except beside narrow peaks and in dips. Those at the Fermi level are averaged over about 0.1 eV, so beside a steep edge they take in its tail.", "The rest of the states lies in shells that aren't named, such as most elements' outer s, or in no orbital, as between the atoms. Most metals' empty p shells aren't projected on, so their neighbours' counts and shares take in part of that weight.", "The empty d shell of Ba is projected on for the shares, and not for the counts.", "The d shell of Ba is wide enough to take in part of the neighbours' states, so its weight at the Fermi level can be too high.", "These states are calculated without spin–orbit coupling, which would split Ba 5p.", "The remaining notes are on the crystal's structure and ground state.", "r²SCAN can give a metal moments that are too large, or that the real one lacks, and can choose the wrong order."], "caution": "Some of these results are doubtful; see the notes after them.", "values": {"filled_shells": {"Ba 5p": {"electrons_per_atom": 6.0, "centre_eV": -13.39, "lower_mark_eV": -14.5, "upper_mark_eV": -12.7}, "Ni 3d": {"electrons_per_atom": 8.6, "centre_eV": -2.14, "lower_mark_eV": -4.4, "upper_mark_eV": -1.0}, "N 2p": {"electrons_per_atom": 4.4, "centre_eV": -3.67, "lower_mark_eV": -5.7, "upper_mark_eV": -1.2}}, "states_at_the_fermi_level_per_eV_per_atom": 0.12, "mean_states_per_eV_per_atom_in_ranges_from_the_fermi_level": {"−1.5 to 0 eV": 0.7, "−0.3 to 0 eV": 0.4, "0 to 0.3 eV": 0.1, "0 to 1.5 eV": 0.37}, "shares_at_the_fermi_level_percent": {"Ni 3d": 53, "N 2p": 30, "Ba 5d": 13, "the rest": 4}, "states_at_the_fermi_level_per_eV_per_atom_of_its_element": {"Ba 5d": 0.044, "Ni 3d": 0.19, "N 2p": 0.11}}, "structure": {"cell": {"a": 9.647, "b": 13.664, "c": 5.422}, "sites": [["Ba", "4c", 0.0053, 0.25, 0.0195], ["Ba", "8d", 0.1729, 0.0874, 0.4716], ["Ni", "4a", 0, 0, 0], ["Ni", "8d", 0.1444, 0.6624, 0.4387], ["N", "4c", 0.282, 0.25, 0.1512], ["N", "8d", 0.0721, 0.5769, 0.2252]], "relaxed_in": "r²SCAN", "starting_structure": "a measured one from the Crystallography Open Database"}, "ground_state": {"method": "r²SCAN", "program": "our DFT code", "energy_above_hull_meV_per_atom": 0, "magnetic_order": "antiferromagnetic"}, "notes_on_the_results": {"notes": ["Averaged over about 0.1 eV, the curve that gives the ranges' means has 0.222 at its own Fermi level, so the figures at the Fermi level depend much on how the states are smeared and sampled.", "Within 1.5 eV of the Fermi level the density of states, per eV and atom and averaged over about 0.1 eV, is highest (1.72) at −1.35 eV. It stays above half of that from −2.43 to −1.18 eV, which reaches beyond those 1.5 eV. Within 1.5 eV of the Fermi level it is lowest (0.082) at +0.10 eV.", "The remaining notes are on the crystal's structure and ground state.", "Without a U, r²SCAN may turn an insulating nitride with moments into a metal: in our tests HSE06 opened a gap of over 0.3 eV in 12 of 40 such metals."]}, "run_times": {"this_property": ["Our DFT code, r²SCAN single point with density of states, 2 runs (72 atoms, 84 k-points, 252-point k-mesh for the density of states, spin-polarised): 1.7 to 1.9 h each on 16 vCPUs (AMD EPYC).", "Of these, the runs added for the analysis of the shells (methods run: r²SCAN) used 27 vCPU-hours.", "Of these, the runs added for the analysis of the Fermi level (methods run: r²SCAN) used 30 vCPU-hours.", "A calculation may also rest on runs that weren't added for it."]}}